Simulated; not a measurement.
{"formula": "CrON", "space_group": "C2/m", "property": "dielectric response", "method": {"name": "r²SCAN finite displacements for the vibrations and the Born charges, by forces and Berry phases, and PBEsol+U (U = 2.8 eV on Cr) perturbation theory for the electronic permittivity, at 0 K, in its magnetic order and averaged over that order's domains", "program": "dft", "known_error": "In our tests on magnetic insulators, nearly all with a U, PBEsol's electronic permittivity on its own structures was typically 17% above the measured one (17 crystals, whose mean errors ran from 5 to 40%), and in CrN, where it stood in as it does here, both permittivities were about 35% above those of one measured film."}, "notes": ["The indices and the reflectance, at normal incidence, hold well below the gap and above the vibrations, and the polarisability is by Clausius and Mossotti's relation. A single permittivity is a mean over directions, and the single index and the reflectance follow from the mean electronic permittivity. The principal indices are listed lowest first, and the birefringence is their spread.", "Tensors have x along a and y in the plane of a and b, and a Born tensor is that of the atom at its site's listed position, with a row for each direction of the field.", "The listed frequencies are harmonic, at Γ and transverse, with each degenerate set given once. Stability away from Γ wasn't calculated.", "The remaining notes are on the crystal's structure and ground state.", "r²SCAN can choose the wrong magnetic order, or give one to a crystal that really has none."], "caution": "Some of these results are doubtful; see the notes after them.", "values": {"static_permittivity": 23.1, "electronic_permittivity": 18.0, "ionic_permittivity": 5.15, "refractive_index": 4.24, "principal_refractive_indices": [3.839, 3.987, 4.821], "birefringence": 0.981, "reflectance_below_the_gap": 0.382, "electronic_polarisability_Å3_per_formula_unit": 5.11, "static_permittivity_tensor": [[27.3, 0, -0.4], [0, 22.8, 0], [-0.4, 0, 19.2]], "electronic_permittivity_tensor": [[23.2, 0, -0.5], [0, 15.9, 0], [-0.5, 0, 14.8]], "born_charges_e": [{"site": "Cr", "mean": 3.29, "tensor": [[2.59, 0, 0.1], [0, 3.76, 0], [-0.01, 0, 3.53]]}, {"site": "O", "mean": -2.11, "tensor": [[-2.31, 0, -0.15], [0, -1.59, 0], [-0.07, 0, -2.43]]}, {"site": "N", "mean": -1.18, "tensor": [[-0.28, 0, 0.05], [0, -2.17, 0], [0.08, 0, -1.1]]}], "infrared_active_frequencies_cm-1": [422, 456, 468, 533, 588, 617], "permittivity_that_each_adds": [0.15, 1.14, 2.16, 1.03, 0.66, 0.01], "other_optical_frequencies_cm-1": [239, 309, 406, 427, 573, 597, 662, 674, 1150], "highest_polar_longitudinal_frequency_cm-1": 644}, "structure": {"cell": {"a": 6.5, "b": 2.97, "c": 5.249, "beta": 83.42}, "sites": [["Cr", "4i", 0.1792, 0, 0.2602], ["O", "4i", 0.1339, 0, 0.6339], ["N", "4i", -0.0942, 0.5, -0.0389]], "relaxed_in": "r²SCAN", "starting_structure": "a calculated one from the Alexandria database"}, "ground_state": {"method": "r²SCAN", "program": "dft", "energy_above_hull_meV_per_atom": 411, "magnetic_order": "antiferromagnetic"}, "notes_on_the_results": {"notes": ["Perturbation theory here doesn't take r²SCAN with spin, so the electronic permittivity is PBEsol+U's, on the same structure. HSE06 gave no electronic permittivity. The response to a field didn't converge with the k-points of our usual mesh, and no finer one was run. So PBEsol stood in for HSE06, with a U of 2.8 eV on Cr. In our tests PBEsol+U's value was 8 to 34% above HSE06's in seven magnets, and 81% in one with a narrow gap, so it doesn't compare well with another crystal's in HSE06.", "Of the 5.15 that the ions add to the mean permittivity, 2.16 comes from the vibration at 468 cm⁻¹ (kinetic energy 62% N and 31% Cr), 1.14 from that at 456 cm⁻¹ (79% O, 11% N and 10% Cr) and 1.03 from that at 533 cm⁻¹ (45% N, 32% Cr and 22% O). The lowest vibration that adds 0.1 or more is at 422 cm⁻¹ (74% O and 21% N), and adds 0.15. The polar vibrations' mean frequency, weighted by what each adds and taken over inverse squares, is 486 cm⁻¹.", "The lowest optical vibration's kinetic energy is 87% Cr, and the highest one's 100% N.", "With so narrow a gap the electronic permittivity can be far off.", "The structure's symmetry forbids piezoelectricity.", "For comparison, the crystal was relaxed again and calculated wholly in PBEsol, with a U of 2.8 eV on Cr. Its volume there is 0.1% smaller. Its gap on the k-mesh is then 0.41 eV. That gives a mean electronic permittivity of 17.95 and a static one of 22.6, with the lowest vibration at 235 cm⁻¹. That relaxation, and any run in PBEsol with phonons or Berry phases, count in this record's times, but not in its values.", "A separate calculation in HSE06, on the structure that is given, and free to go on to a finer k-mesh, gave a mean electronic permittivity of 12.32. HSE06 was usually the nearer to measurement in our tests on magnets, so this record's electronic permittivity and indices may be too high by more than its known error says. But with so narrow a gap HSE06's can be far off too.", "The remaining notes are on the crystal's structure and ground state.", "Another structure of this formula, one from Alexandria in space group I4/mmm, lies 108 meV per atom below the crystal.", "Without a U, the gap in r²SCAN of a compound with moments on an open d shell can be several times too narrow."]}, "run_times": {"this_property": ["r²SCAN finite-difference Γ-point phonons with their ground state (12 atoms, 396 k-points, spin-polarised): 4.2 min on 16 vCPUs (AMD EPYC).", "r²SCAN single point with Berry-phase polarisation, 19 runs (12 atoms, 539 k-points, spin-polarised): 17 to 61 s each on 16 vCPUs, summing to 11 min.", "HSE06 single point (12 atoms, 84 k-points, spin-polarised): 32 s on 16 vCPUs (Intel Xeon).", "HSE06 DFPT permittivity and Born charges with their ground state (12 atoms, 84 k-points, spin-polarised): 30 min on 16 vCPUs (AMD EPYC).", "PBEsol+U single point, 9 runs (12 atoms, spin-polarised): from 5 s (60 k-points, light settings) to 16 s (96 k-points) on 4 vCPUs (AMD EPYC), summing to 94 s.", "PBEsol+U single point, 3 runs (12 atoms, spin-polarised): from 8 s to 14 s (both of those: 396 k-points) on 16 vCPUs (AMD EPYC), summing to 33 s.", "PBEsol+U search for the lowest filling of the orbitals, 3 runs (12 atoms, 36 k-points, spin-polarised, light settings): 3 to 23 s each on 4 vCPUs (AMD EPYC), summing to 31 s.", "PBEsol+U single point with band energies, 6 runs (12 atoms, 396 k-points, spin-polarised): from 9 s (bands at 45 k-points) to 31 s (bands at 645 k-points) on 16 vCPUs (AMD EPYC), summing to 1.7 min.", "PBEsol+U DFPT permittivity and Born charges with their ground state (12 atoms, 396 k-points, 720-point k-mesh for the density and further k-points of its own for the field's response, spin-polarised): 3.1 min on 16 vCPUs (AMD EPYC).", "PBEsol+U relaxation (12 atoms, 192 k-points, spin-polarised, 7 steps): 15 s on 16 vCPUs (AMD EPYC).", "PBEsol+U DFPT Γ-point phonons, permittivity and Born charges with their ground state (12 atoms, 396 k-points, 720-point k-mesh for the density and further k-points of its own for the field's response, spin-polarised): 5.3 min on 16 vCPUs (AMD EPYC).", "Together these used 15 vCPU-hours."]}}